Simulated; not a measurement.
{"formula": "La2CoSb4", "space_group": "P-4m2", "property": "magnetocrystalline anisotropy and orbital moments", "method": {"name": "r²SCAN with spin–orbit coupling, in the projected form, by second variation, summed by tetrahedra", "program": "dft", "known_error": "On 20 ferromagnetic metals in our tests, given their measured structures and orders, it had the measured easy direction for 16 and the anisotropy constant within a factor of two for 10, but another order can reverse its sign. r²SCAN has no unique form for spins that can tilt. On 60 random magnets with small cells, in the DFT code but with smearing, older PAW data and coarser k-meshes, the spin–orbit part in its multicollinear form, which we trust less, differed from the projected form's by a median of 21%, and had the other sign for 6. In the projected form, second variation came within 10% of self-consistent runs for 56 of the 58 of those that had both."}, "notes": ["In the calculated order, spins are opposed in half of the Co–Co pairs at 4.42 Å and in all at 6.25 Å. The real crystal's pattern can be another.", "The anisotropy is for 0 K, and includes the dipolar energy. We haven't tested the orbital moments against measurements.", "The remaining notes are on the crystal's structure and ground state.", "r²SCAN puts the magnetic metals Cr, Fe and Co too low in energy beside many of their compounds, so one that has been made can seem unstable, most of all where that element is among its competing phases.", "r²SCAN+rVV10 can give a metal moments that are too large, or that the real one lacks, and can choose the wrong order."], "values": {"anisotropy_constant_MJ_per_m3": 0.072, "anisotropy_energy_meV_per_magnetic_atom": 0.087, "easy_axis": "a", "hard_axis": "c", "direction_is_clear_of_the_k_point_error": true, "orbital_moments_μB": {"spins along a": {"La": -0.001, "Co": 0.108}, "spins along b": {"La": -0.005, "Co": 0.1}}}, "structure": {"cell": {"a": 4.422, "c": 9.895}, "sites": [["La", "2g", 0, 0.5, 0.2365], ["Co", "1a", 0, 0, 0], ["Sb", "1c", 0.5, 0.5, 0.5], ["Sb", "1d", 0, 0, 0.5], ["Sb", "2g", 0, 0.5, 0.8767]], "relaxed_in": "r²SCAN+rVV10", "starting_structure": "a calculated one from the Materials Project"}, "ground_state": {"method": "r²SCAN+rVV10", "program": "dft", "energy_above_hull_meV_per_atom": 70, "magnetic_order": "antiferromagnetic"}, "notes_on_the_results": {"notes": ["Spin–orbit coupling is added to the collinear state by second variation. In r²SCAN the spin moments within atomic spheres are Co ±1.66 μB.", "The easiest direction is a. Spins along b cost 0.087 meV per magnetic atom more, and along c, the hardest, 0.188. The barrier between the first two is K = 0.072 MJ/m³, to within about 0.032 from the k-points and how they are summed. The order has less symmetry than the crystal, and this is for the domain whose spins are reversed by the shortest step along b and kept by that along a.", "In meV per magnetic atom, the energy along b less that along a is made of +0.061 from spin–orbit coupling in second variation with smearing, +0.015 from removing the smearing and +0.011 from the dipolar fields between the atoms (without a sample's shape). Half the change in each element's spin–orbit energy is La +0.038, Co +0.063, Sb −0.054. That splits what two elements cause together equally between them, and would add up to the first part if second order were exact.", "Orbital moments are means over a site's atoms, projected on orthogonalised (Löwdin) atomic orbitals, in second variation, and positive where parallel to the atom's spin.", "The dipolar part is summed over the spin density of the run without spin–orbit coupling. It leaves out each atom's field on itself, taking an atom to be all the points that lie nearest to it. With touching spheres as the atoms, it would be +0.012 meV per magnetic atom, in place of +0.011.", "In its projected form, r²SCAN sees the spin density only along the direction that is being tested, so a tilt of the spins away from that direction has no exchange field.", "The finest k-mesh has 1,080 points. The directions' energies are summed on it by tetrahedra, which have no smearing but converge more slowly with the k-mesh. The density, the spin and orbital moments and the elements' shares have a Gaussian smearing of 0.1 eV. The PAW data and the cutoff, of 561 eV, are the defaults of the DFT code."]}, "run_times": {"this_property": ["r²SCAN single point (14 atoms, 135 k-points, spin-polarised): 59 s on 8 vCPUs (Intel Xeon).", "NumPy and SciPy, dipolar sum over the spin density: 9 s on 8 vCPUs (Intel Xeon).", "r²SCAN single point with force-theorem magnetic anisotropy, continued from the converged state (14 atoms, 135 k-points, 1,080-point k-mesh for the non-self-consistent bands, spin-polarised): 9.2 min on 8 vCPUs (Intel Xeon).", "Together these used 82 vCPU-minutes."]}}